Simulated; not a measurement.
{"formula": "SrScInBr6", "space_group": "P-31c", "property": "band gap", "method": {"name": "HSE06, without phonons or spin–orbit coupling, but for the values that name the coupling", "program": "dft", "known_error": "In our tests on 31 oxides and halides of Zn, Cd, Ga, In, Ge, Sn or Sb, HSE06's gap was nearly always narrower than the measured one, by 0.55 eV on average."}, "values": {"band_gap_eV": 3.01, "gap_type": "indirect", "valence_top_at": "Γ", "conduction_bottom_at": "M", "least_direct_gap_eV": 3.17, "least_direct_gap_at": "Γ", "band_gap_with_spin_orbit_eV": 3.0}, "structure": {"cell": {"a": 7.455, "c": 13.092}, "sites": [["Sr", "2c", "1/3", "2/3", 0.25], ["Sc", "2d", "2/3", "1/3", 0.25], ["In", "2b", 0, 0, 0], ["Br", "12i", 0.0379, 0.3853, 0.6306]], "relaxed_in": "r²SCAN+rVV10", "starting_structure": "a calculated one from the Alexandria database"}, "ground_state": {"method": "r²SCAN+rVV10", "program": "dft", "energy_above_hull_meV_per_atom": 49, "band_gap_eV": 2.22, "magnetic_order": "none"}, "notes_on_the_results": {"notes": ["The gap with spin–orbit coupling is HSE06's, less the 0.01 eV that the coupling takes from the gap in r²SCAN on this structure."]}, "run_times": {"this_property": ["HSE06 single point with band energies (18 atoms, 18 k-points, bands at 3 k-points): 48 s on 16 vCPUs (Intel Xeon).", "r²SCAN single point, 2 runs (18 atoms): 22 s (18 k-points) and 32 s (75 k-points) on 4 vCPUs (Intel Xeon).", "r²SCAN single point with band energies (18 atoms, 18 k-points, bands at 25 k-points): 21 s on 16 vCPUs (Intel Xeon).", "r²SCAN single point with band energies (18 atoms, 18 k-points, bands at 9 k-points): 31 s on 4 vCPUs (Intel Xeon).", "r²SCAN+SOC single point with band energies (18 atoms, 18 k-points, with a search for the band edges over many further k-points): 8 s on 16 vCPUs (AMD EPYC).", "Together these used 26 vCPU-minutes.", "Of these, the runs added for a study of the band edges with spin–orbit coupling (methods run: r²SCAN, r²SCAN+SOC) used 13 vCPU-minutes.", "A calculation may also rest on runs that weren't added for it."]}}